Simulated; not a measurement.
{"material": "amorphous Al₀.₈B₀.₂O₁.₀₉N₀.₂₇ on GaN", "family": "amorphous insulators on GaN and silicon carbide", "design": {"channel": "GaN", "host": "Al", "guest": "B", "share": 0.2, "nitrogen": 0.2}, "what": "one cell of amorphous Al₀.₈B₀.₂O₁.₀₉N₀.₂₇", "formula": "Al44B11N15O60", "method": "Quenched from the melt with the learned potential PET-MAD, which also gave the vibrations, and relaxed with its cell in r²SCAN (our DFT code). The gap with vibrations is from one snapshot, so its difference from the gap at rest is noisy. A gap is at Γ. It passes over one filled level for every 20 anions, and up to as many empty ones that are spread over fewer than ten atoms. The optical permittivity is from r²SCAN in VASP.", "check_against_measurements": {"summary": "Barriers for holes were compared with 18 photoemission values from three groups, mostly of simple oxides on GaN. A change of insulator within one group's values was 0.63 eV off, against 1.03 eV for predicting no change, but among the metal oxides alone it was hardly better than predicting no change. Barriers for electrons failed the same check (1.6 eV off, no better than no change), and oxynitrides, the interface's own dipole and the other properties are unchecked.", "properties": {"barrier for holes": {"bar": "missed, with an error in a change of 0.63 eV, where 0.5 was allowed and predicting no change gives 1.03", "least_change_taken_as_resolved": "0.65 eV"}}, "failed": {"barrier for electrons": "an error in a change of 1.63 eV, against a bar of 0.50 and 1.60 for predicting no change"}}, "known_limit": "Against 12 measured cases on GaN and SiC, ten of this method's conduction edges were within about 0.8 eV, as often high as low. MgO's was about 3 eV too low, and that of an oxide of Al and Ti 1.5 eV too high. So a change in the barrier for electrons between insulators was no better than predicting none.", "caveats": ["By our own rule, a cell is partly crystallised if its cations' strongest Bragg peak is over half a perfect crystal's. Glassy ones have 0.15 to 0.4 of it, and some lie between.", "The hybrid's gaps of these glasses can miss those of real films by about 2 eV either way. Silica's is 9.9 eV against a measured 8.9 (Afanas'ev and Stesmans, 2000), and MgO's barriers on GaN are 2.3 eV for holes and 0.1 for electrons, against a measured 1.2 and 2.8 (Supardan and colleagues, 2019)."], "quench_ps": 13.8, "partly_crystallised": false, "gap_ev": {"r2scan": 4.246, "hse06": 5.185, "dielectric_dependent_pbe0": 6.896, "dielectric_dependent_pbe0_with_vibrations": 6.6}, "cations": {"Al": {"anions_around": 4.318, "median_bond_angstrom": 1.822}, "B": {"anions_around": 3.091, "median_bond_angstrom": 1.425}}, "largest_force_left_ev_angstrom": 0.035, "structure_from_learned_potential": {"lattice_angstrom": [[11.559, 0.0, 0.0], [0.0, 11.559, 0.0], [0.0, 0.0, 11.559]], "sites_fractional": [["Al", 0.9009, 0.7365, 0.9593], ["B", 0.1709, 0.7902, 0.7873], ["Al", 0.9347, 0.4831, 0.8456], ["O", 0.9182, 0.967, 0.9609], ["O", 0.2985, 0.056, 0.9794], ["Al", 0.7717, 0.2892, 0.1503], ["Al", 0.3529, 0.1532, 0.8631], ["O", 0.979, 0.3473, 0.9002], ["Al", 0.3221, 0.6857, 0.2662], ["B", 0.2736, 0.4163, 0.8866], ["O", 0.8996, 0.667, 0.5605], ["Al", 0.1358, 0.8857, 0.3065], ["O", 0.6185, 0.639, 0.286], ["O", 0.1151, 0.0421, 0.5667], ["Al", 0.1505, 0.4735, 0.2994], ["O", 0.9022, 0.5811, 0.9616], ["Al", 0.022, 0.9133, 0.0673], ["O", 0.0119, 0.8798, 0.217], ["N", 0.2252, 0.0031, 0.352], ["O", 0.6525, 0.029, 0.5662], ["O", 0.8082, 0.6134, 0.1828], ["N", 0.0929, 0.2882, 0.0866], ["B", 0.2319, 0.0856, 0.0767], ["Al", 0.8881, 0.5422, 0.3023], ["Al", 0.0155, 0.4211, 0.1323], ["N", 0.2564, 0.2916, 0.8708], ["O", 0.7349, 0.4235, 0.5944], ["Al", 0.577, 0.6839, 0.9518], ["O", 0.3798, 0.6043, 0.1588], ["B", 0.5886, 0.9612, 0.2893], ["N", 0.0644, 0.1248, 0.828], ["O", 0.6589, 0.1938, 0.6887], ["Al", 0.3807, 0.747, 0.5417], ["O", 0.7883, 0.7909, 0.0576], ["O", 0.09, 0.556, 0.1601], ["O", 0.3507, 0.2263, 0.4113], ["Al", 0.9213, 0.0541, 0.8184], ["O", 0.0107, 0.1412, 0.2992], ["N", 0.8632, 0.1738, 0.0945], ["O", 0.6891, 0.6044, 0.7027], ["O", 0.6398, 0.8495, 0.2837], ["O", 0.7073, 0.8264, 0.6853], ["Al", 0.5734, 0.4397, 0.9592], ["Al", 0.0135, 0.152, 0.1447], ["O", 0.8696, 0.2701, 0.4695], ["O", 0.6809, 0.9668, 0.0112], ["Al", 0.7679, 0.5747, 0.5553], ["Al", 0.5275, 0.2523, 0.0643], ["Al", 0.8249, 0.2873, 0.9347], ["B", 0.239, 0.5619, 0.4668], ["Al", 0.6902, 0.4546, 0.7338], ["Al", 0.3598, 0.9691, 0.4247], ["Al", 0.1526, 0.1266, 0.6909], ["O", 0.2027, 0.2603, 0.6405], ["O", 0.8072, 0.1457, 0.8747], ["B", 0.6483, 0.1557, 0.5796], ["O", 0.3171, 0.4687, 0.7822], ["B", 0.2037, 0.2827, 0.1463], ["O", 0.23, 0.5972, 0.3517], ["O", 0.8789, 0.9982, 0.6893], ["Al", 0.9671, 0.6959, 0.6985], ["O", 0.9665, 0.6746, 0.3219], ["O", 0.6566, 0.0544, 0.276], ["Al", 0.7842, 0.9337, 0.5966], ["Al", 0.355, 0.2447, 0.2615], ["O", 0.5911, 0.779, 0.0695], ["O", 0.4557, 0.3912, 0.0455], ["N", 0.7668, 0.5109, 0.3968], ["Al", 0.6019, 0.7231, 0.6277], ["Al", 0.1711, 0.0143, 0.8911], ["O", 0.2475, 0.4809, 0.978], ["Al", 0.1015, 0.2587, 0.9182], ["Al", 0.7457, 0.3503, 0.4535], ["N", 0.6101, 0.2272, 0.4822], ["O", 0.2568, 0.7152, 0.7967], ["N", 0.9957, 0.4162, 0.2951], ["O", 0.4722, 0.6013, 0.8908], ["O", 0.8636, 0.4073, 0.0983], ["B", 0.5412, 0.9731, 0.5459], ["O", 0.4745, 0.9674, 0.3202], ["Al", 0.4529, 0.2222, 0.5312], ["O", 0.1407, 0.8709, 0.8667], ["Al", 0.0573, 0.7089, 0.1863], ["Al", 0.7949, 0.5358, 0.0561], ["N", 0.8712, 0.7645, 0.8081], ["B", 0.7554, 0.7909, 0.791], ["B", 0.6854, 0.8485, 0.0081], ["O", 0.4505, 0.0546, 0.5324], ["O", 0.4953, 0.18, 0.9283], ["Al", 0.2432, 0.3149, 0.5001], ["O", 0.6586, 0.5608, 0.9976], ["O", 0.0986, 0.7912, 0.6813], ["Al", 0.7995, 0.0578, 0.0077], ["Al", 0.6943, 0.732, 0.1834], ["O", 0.4294, 0.2131, 0.7257], ["Al", 0.3353, 0.4756, 0.1025], ["N", 0.1155, 0.0419, 0.0676], ["Al", 0.1203, 0.0992, 0.4106], ["O", 0.6681, 0.7904, 0.8817], ["O", 0.268, 0.0583, 0.7703], ["O", 0.4116, 0.736, 0.3805], ["O", 0.8308, 0.8724, 0.4708], ["Al", 0.3213, 0.3287, 0.7126], ["O", 0.5022, 0.2276, 0.2176], ["O", 0.7953, 0.4146, 0.8365], ["Al", 0.6163, 0.1899, 0.3217], ["O", 0.0253, 0.7612, 0.0411], ["O", 0.1997, 0.7708, 0.2269], ["O", 0.1887, 0.453, 0.466], ["O", 0.7185, 0.2974, 0.2907], ["N", 0.5301, 0.8529, 0.532], ["Al", 0.5645, 0.7646, 0.3924], ["O", 0.5734, 0.3889, 0.811], ["O", 0.1229, 0.2482, 0.4357], ["N", 0.6718, 0.3122, 0.0238], ["Al", 0.983, 0.2795, 0.3777], ["O", 0.4567, 0.6869, 0.6686], ["O", 0.0049, 0.5595, 0.744], ["Al", 0.1439, 0.8887, 0.5643], ["O", 0.3817, 0.3554, 0.5722], ["B", 0.6726, 0.5935, 0.3842], ["O", 0.0716, 0.8343, 0.4435], ["N", 0.2593, 0.3772, 0.2158], ["Al", 0.5632, 0.2346, 0.7975], ["O", 0.2831, 0.6244, 0.5508], ["N", 0.6415, 0.656, 0.4869], ["Al", 0.9324, 0.7685, 0.4417], ["Al", 0.3701, 0.6189, 0.7786], ["N", 0.2697, 0.178, 0.1488], ["O", 0.2932, 0.8723, 0.5392]]}, "structure_after_r2scan": {"lattice_angstrom": [[11.503, 0.141, 0.204], [0.141, 11.534, 0.037], [0.204, 0.037, 11.547]], "sites_fractional": [["Al", 0.9027, 0.7377, 0.9579], ["B", 0.1686, 0.7883, 0.7849], ["Al", 0.9344, 0.4834, 0.8437], ["O", 0.9196, 0.9655, 0.9615], ["O", 0.3026, 0.0538, 0.9742], ["Al", 0.7725, 0.2902, 0.1495], ["Al", 0.356, 0.1535, 0.859], ["O", 0.9753, 0.3457, 0.8994], ["Al", 0.3269, 0.6844, 0.2653], ["B", 0.275, 0.4155, 0.8886], ["O", 0.8986, 0.6652, 0.5592], ["Al", 0.1379, 0.8847, 0.3051], ["O", 0.6162, 0.6404, 0.2869], ["O", 0.1149, 0.0418, 0.5688], ["Al", 0.1494, 0.473, 0.299], ["O", 0.9034, 0.5813, 0.961], ["Al", 0.0237, 0.9132, 0.0658], ["O", 0.0152, 0.8792, 0.2166], ["N", 0.2281, 0.9982, 0.3524], ["O", 0.649, 0.0295, 0.5677], ["O", 0.8122, 0.6186, 0.1849], ["N", 0.0937, 0.2863, 0.0856], ["B", 0.2345, 0.0823, 0.0743], ["Al", 0.8906, 0.5442, 0.3025], ["Al", 0.0166, 0.4206, 0.1345], ["N", 0.2552, 0.2926, 0.8692], ["O", 0.729, 0.4249, 0.5923], ["Al", 0.5731, 0.6858, 0.9616], ["O", 0.3847, 0.6009, 0.1562], ["B", 0.5953, 0.9616, 0.2907], ["N", 0.0652, 0.124, 0.829], ["O", 0.6643, 0.1944, 0.6858], ["Al", 0.3764, 0.7412, 0.5433], ["O", 0.7858, 0.7909, 0.0561], ["O", 0.0898, 0.5557, 0.1606], ["O", 0.3484, 0.2257, 0.4102], ["Al", 0.9234, 0.0522, 0.8189], ["O", 0.0161, 0.1409, 0.3009], ["N", 0.8641, 0.1695, 0.0995], ["O", 0.6885, 0.6084, 0.7015], ["O", 0.6502, 0.8499, 0.2872], ["O", 0.7033, 0.8294, 0.6887], ["Al", 0.5769, 0.4418, 0.9612], ["Al", 0.0139, 0.15, 0.1469], ["O", 0.8634, 0.2667, 0.4679], ["O", 0.6793, 0.97, 0.0137], ["Al", 0.766, 0.5752, 0.5529], ["Al", 0.5301, 0.25, 0.0602], ["Al", 0.8215, 0.289, 0.9274], ["B", 0.2362, 0.5601, 0.4652], ["Al", 0.6892, 0.4591, 0.7328], ["Al", 0.3619, 0.9634, 0.4266], ["Al", 0.1543, 0.1261, 0.6904], ["O", 0.2007, 0.2614, 0.6421], ["O", 0.808, 0.1456, 0.8771], ["B", 0.6478, 0.1567, 0.5781], ["O", 0.3231, 0.4684, 0.7843], ["B", 0.2043, 0.2794, 0.1433], ["O", 0.2355, 0.5918, 0.3485], ["O", 0.8781, 0.9988, 0.6914], ["Al", 0.9659, 0.6929, 0.6955], ["O", 0.968, 0.6751, 0.3226], ["O", 0.6612, 0.0554, 0.2787], ["Al", 0.7833, 0.9366, 0.6017], ["Al", 0.3533, 0.2388, 0.2591], ["O", 0.5875, 0.783, 0.0769], ["O", 0.4569, 0.389, 0.0437], ["N", 0.7664, 0.5108, 0.3955], ["Al", 0.6001, 0.7283, 0.6277], ["Al", 0.1758, 0.0146, 0.8896], ["O", 0.2488, 0.4806, 0.9805], ["Al", 0.0994, 0.2571, 0.9179], ["Al", 0.7405, 0.3514, 0.4515], ["N", 0.6068, 0.2282, 0.4824], ["O", 0.2521, 0.7088, 0.7966], ["N", 0.9969, 0.4155, 0.2973], ["O", 0.4745, 0.6035, 0.8953], ["O", 0.864, 0.4094, 0.1048], ["B", 0.5388, 0.975, 0.5462], ["O", 0.4791, 0.9639, 0.3196], ["Al", 0.4482, 0.2222, 0.5311], ["O", 0.1415, 0.8739, 0.8615], ["Al", 0.0591, 0.71, 0.1855], ["Al", 0.7967, 0.5388, 0.0608], ["N", 0.8684, 0.763, 0.8073], ["B", 0.7518, 0.7909, 0.7929], ["B", 0.6819, 0.8511, 0.0098], ["O", 0.4464, 0.0558, 0.5301], ["O", 0.497, 0.1821, 0.9234], ["Al", 0.2379, 0.3161, 0.4997], ["O", 0.6583, 0.5614, 0.0057], ["O", 0.0962, 0.7893, 0.6814], ["Al", 0.7991, 0.0587, 0.0117], ["Al", 0.6958, 0.7341, 0.185], ["O", 0.4326, 0.2176, 0.7193], ["Al", 0.3357, 0.4742, 0.1024], ["N", 0.1183, 0.0396, 0.0657], ["Al", 0.1225, 0.0982, 0.4124], ["O", 0.6635, 0.792, 0.8865], ["O", 0.2732, 0.061, 0.7666], ["O", 0.4103, 0.7378, 0.3809], ["O", 0.8336, 0.8769, 0.4745], ["Al", 0.3176, 0.3316, 0.7101], ["O", 0.5031, 0.2239, 0.2142], ["O", 0.7949, 0.4185, 0.8323], ["Al", 0.6149, 0.1918, 0.3213], ["O", 0.0254, 0.7606, 0.04], ["O", 0.2027, 0.7679, 0.2247], ["O", 0.1799, 0.4546, 0.4669], ["O", 0.7128, 0.3023, 0.2896], ["N", 0.5283, 0.8551, 0.5328], ["Al", 0.5634, 0.7679, 0.3932], ["O", 0.5747, 0.3916, 0.8128], ["O", 0.1197, 0.2468, 0.4404], ["N", 0.6753, 0.3122, 0.0225], ["Al", 0.9821, 0.2784, 0.3797], ["O", 0.4543, 0.6844, 0.6676], ["O", 0.0085, 0.5568, 0.7405], ["Al", 0.1412, 0.8874, 0.5639], ["O", 0.3751, 0.3587, 0.5669], ["B", 0.6716, 0.5954, 0.3841], ["O", 0.0731, 0.8321, 0.4441], ["N", 0.258, 0.3729, 0.2134], ["Al", 0.564, 0.2393, 0.792], ["O", 0.279, 0.6215, 0.5483], ["N", 0.6413, 0.6595, 0.4866], ["Al", 0.9335, 0.769, 0.4424], ["Al", 0.3731, 0.6177, 0.7843], ["N", 0.2715, 0.1736, 0.1464], ["O", 0.292, 0.8704, 0.544]]}, "run_times": ["r²SCAN and HSE06 on the channel's crystal in our DFT code (4 atoms): 11 s on 16 vCPUs (Intel Xeon).", "melt, quench and vibrations of the glass with PET-MAD, 6 runs (130 atoms): 2,277 to 3,212 s each on 4 vCPUs (AMD EPYC).", "r²SCAN relaxation of the glass in our DFT code, 6 runs (130 atoms): 185 to 742 s each on 16 vCPUs (Intel Xeon).", "levels of the glass in our DFT code, once with HSE06 and twice with dielectric-dependent PBE0, 6 runs (130 atoms): 253 to 507 s each on 16 vCPUs (Intel Xeon).", "melt and quench of the insulator on the channel with PET-MAD, 10 runs (318 atoms): 1,314 to 1,953 s each on 16 vCPUs (AMD EPYC, Intel Xeon).", "r²SCAN relaxation of the stack in our DFT code, 10 runs (408 atoms): 375 to 2,450 s each on 16 vCPUs (Intel Xeon)."]}